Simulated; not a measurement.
{"formula": "Co2TiGa", "space_group": "Fm-3m", "property": "surface energy and work function", "of": {"face": "(1 1 1)", "terminations": ["Ti, with Co at 0.84 Å beneath it as cut", "Co, with Ga at 0.84 Å beneath it as cut"]}, "method": {"name": "r²SCAN on a slab", "program": "dft", "known_error": "In our r²SCAN tests on four faces of Fe and Ni, work functions were 0.25 to 1.0 eV too low, and Fe's mean surface energy matched measurement; other magnets' are untested."}, "notes": ["The slab was started in the crystal's magnetic order, and no other was tried at the face.", "The surface stress is rough: in our test on one face of a metal, it went from 0.8 to 1.9 N/m with the mesh and the thickness.", "The moments are sizes, for each element's outermost atoms, however deep those lie. Each is within a sphere whose radius is about 0.4 of its atom's shortest bond, so a change in that bond at the face changes the value by that alone.", "The slab's two sides differ, so its energy and stress are their means, and any pair of numbers is in the order of the terminations.", "The slab is bare and stoichiometric. A learned potential (PET-OMat) chose its cut and starting positions, from which r²SCAN relaxed it, with its middle held. A reconstruction may have been missed, and no other thickness was tried.", "The remaining notes are on the crystal's structure and ground state.", "r²SCAN can give a metal moments that are too large, or that the real one lacks, and can choose the wrong order."], "caution": "The crystal's structure or ground state is in some doubt; see the notes after the results.", "structure": {"cell": {"a": 5.817}, "sites": [["Co", "8c", 0.25, 0.25, 0.25], ["Ti", "4a", 0, 0, 0], ["Ga", "4b", 0.5, 0.5, 0.5]], "relaxed_in": "r²SCAN", "starting_structure": "a measured one from the Crystallography Open Database", "slab": {"atoms": 32, "thickness_A": 13.4, "surface_cell": {"a": 4.16, "b": 7.04, "gamma": 90.0}}}, "values": {"mean_surface_energy_J_per_m2": 2.67, "work_function_eV": [3.12, 3.77], "mean_tensile_surface_stress_averaged_over_directions_N_per_m": 2.2, "outer_atoms_move_out_from_slab_middle_A": [{"Ti": -0.13}, {"Co": -0.2}], "moment_within_spheres_of_topmost_atoms_μB": [{"Co": 1.0}, {"Co": 1.6}], "their_moment_within_spheres_in_the_crystal_μB": [{"Co": 1.17}, {"Co": 1.17}]}, "ground_state": {"method": "r²SCAN", "program": "dft", "energy_above_hull_meV_per_atom": 0, "magnetic_order": "antiferromagnetic"}, "notes_on_the_results": {"notes": ["The cut breaks 27.3 Co–Ti (2.52 Å), 20.5 Co–Co (2.84 to 2.94 Å), 20.5 Ti–Ga (2.84 to 2.94 Å) and 13.7 Co–Ga (2.52 Å) bonds per nm², for the two new faces together.", "Another cut of this face gives 2.8 J/m².", "Another cut of this face gives 2.7 J/m², as the mean of its two sides.", "The remaining notes are on the crystal's structure and ground state.", "In its magnetic order, a distortion strains the crystal by up to 2.5%, which is averaged out in the structure that is given."]}, "run_times": {"this_property": ["The learned potential PET-OMat, first guess at the structure, which DFT may not use (8 atoms): 6 s on 4 vCPUs (Intel Xeon).", "The learned potential PET-OMat, screening and relaxations of candidate slabs, 3 runs (at most 96 atoms): from 29 s (1 face) to 1.8 min (7 faces) on 16 vCPUs, summing to 3.1 min.", "r²SCAN relaxation in a fixed cell, 6 runs (spin-polarised, cell with vacuum): from 25 s (16 atoms, 81 k-points, 5 steps) to 4.5 min (64 atoms, 27 k-points, 6 steps) on 16 vCPUs, summing to 14 min.", "r²SCAN single point, 10 runs (spin-polarised): from 23 s (16 atoms, 1,200 k-points) to 5.9 min (32 atoms, 104 k-points, cell with vacuum) on 16 vCPUs, summing to 17 min.", "r²SCAN single point (8 atoms, 2,080 k-points, spin-polarised): 1.8 min on 4 vCPUs (Intel Xeon 6975P-C).", "Together these used 9.3 vCPU-hours.", "These runs were for 6 cuts of its faces together."]}}